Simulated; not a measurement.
{"formula": "Ti3O2", "space_group": "R-3c", "property": "relaxed structure and formation energy", "method": {"name": "r²SCAN", "program": "dft", "known_error": "On oxides and halides in our tests, it missed measured formation enthalpies by 0.07 eV per atom and volumes by 1% on average. Its competing phases and elements may have used any of our builds. Put on one zero, their energies agreed within 0.13 meV per atom in nine of ten, but about one magnetic run in fifty ended in another state."}, "notes": ["A learned potential took the relaxation's first steps, and DFT finished it. No distortion of lower symmetry was looked for, except any that an order of spins or orbitals brings, so the crystal may be unstable against one.", "The hull is built from a list of measured and predicted phases of these elements, in the same method. Most of those were relaxed by a learned potential and then loosely by DFT, which in a few left the potential's cell as it was.", "In our tests the cohesive energies of 22 transition metals missed by 0.4 eV per atom on average, and a compound carries its elements' errors in proportion.", "The states at the Fermi level are averaged over about 0.1 eV.", "The formation energy is relative to ω-Ti (lower in r²SCAN than its usual form) and O₂ molecules.", "Our list of phases has no other structure of this formula, so none was compared.", "The relaxed crystal is itself among the listed phases, one from the Materials Project."], "values": {"formation_energy_eV_per_atom": -2.259, "energy_above_hull_meV_per_atom": 55, "cohesive_energy_eV_per_atom": 6.21, "band_gap_eV": 0.0, "states_at_fermi_level_per_eV_per_atom": 0.25, "unenhanced_sommerfeld_coefficient_mJ_per_K2_per_mol_of_atoms": 0.59, "density_g_per_cm3": 5.25, "volume_Å3_per_atom": 11.1, "magnetic_order": "none", "dimensions_of_bonding": 3, "is_polar": false, "nearest_neighbours_Å": {"Ti–O": 2.07}, "neighbours": {"Ti": "4 O (2 at 2.07 and 2 at 2.13 Å) and 12 Ti at 2.92 to 3.00 Å", "O": "6 Ti (3 at 2.07 and 3 at 2.13 Å)"}, "lowest_mixture_of_other_formulas": [{"formula": "Ti2O", "space_group": "Pnnm", "share_of_atoms": 0.6, "formation_energy_eV_per_atom": -1.986, "structure_is_by_analogy": true}, {"formula": "TiO", "space_group": "P-62m", "share_of_atoms": 0.4, "formation_energy_eV_per_atom": -2.804, "structure_is_from": "the Materials Project"}], "energy_above_that_mixture_meV_per_atom": 55}, "structure": {"cell": {"a": 5.093, "c": 14.827}, "sites": [["Ti", "18e", 0.3306, 0, 0.25], ["O", "12c", 0, 0, 0.1625]], "relaxed_in": "r²SCAN", "before_relaxation": {"source": "a calculated one from the Materials Project", "space_group": "R-3c", "cell": {"a": 5.102, "c": 14.861}, "sites": [["Ti", "18e", 0.3308, 0, 0.25], ["O", "12c", 0, 0, 0.1625]]}}, "notes_on_the_results": {"notes": ["Through its 4 O, Ti shares edges with 4 Ti, and corners with 12 Ti (Ti–O–Ti 91 to 177°).", "No lower state came from starting with parallel spins.", "It has no gap, as the valence and conduction bands overlap, by at least 0.39 eV."]}, "run_times": {"relaxation_and_ground_state": ["The learned potential PET-MAD, first guess at the structure, which DFT may not use (10 atoms): 14 s on 4 vCPUs (Intel Xeon).", "r²SCAN single point, 5 runs (10 atoms): from 5 s (108 k-points, spin-polarised) to 9 s (320 k-points, light settings) on 4 vCPUs, summing to 32 s.", "r²SCAN relaxation (10 atoms, 432 k-points, 6 steps): 18 s on 4 vCPUs (Intel Xeon Platinum 8488C).", "r²SCAN single point with band energies, 3 runs (10 atoms, 432 k-points): from 5 s (bands at 8 k-points) to 17 s (bands at 208 k-points) on 4 vCPUs, summing to 28 s.", "r²SCAN single point with band energies (10 atoms, 432 k-points, bands at 782 k-points): 3 s on one H100 GPU.", "Together these used 6.1 vCPU-minutes and 3 s of an H100."]}}